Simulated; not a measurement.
{"formula": "La2Ti2O7", "space_group": "P2_1", "property": "second-order optical susceptibility", "method": {"name": "r²SCAN perturbation theory to third order, for the electrons at low frequency with the ions held", "program": "The DFT code, with our own scripts for the figures over directions", "known_error": "In our tests on 17 crystals with gaps over 1.5 eV in r²SCAN, a main entry was typically 15% from the one measured with infrared light and at worst 3 times it, in NaNO₂, and small entries were far rougher."}, "notes": ["The response has local fields but no excitons, and keeps r²SCAN's own gap, which is about 3.3 eV on its k-mesh, though a mesh can miss the band edges.", "d is half of χ⁽²⁾, in Voigt's notation with x along a, y along b and z normal to both. Symmetry, and Kleinman's at low frequency, gives the entries that aren't listed, and all change sign in the inverted crystal.", "A powder's d is Kurtz and Perry's root mean square over orientations, which ignores phase matching. The largest d is a size, without its sign.", "Miller's ratio is the powder's d over the cube of the mean linear susceptibility.", "The remaining notes are on the crystal's structure and ground state.", "In a wide-gap oxide of Ti, V, Nb, Ta, Mo or W, the gap in r²SCAN is typically 0 to 15% below the measured edge of absorption, by our tests."], "values": {"powder_d_pm_per_V": 5.56, "largest_d_with_pump_and_harmonic_polarised_alike_pm_per_V": 10.0, "light_polarised_for_that_d": "along b", "d_pm_per_V": {"d22": 10.0, "d16": 4.54, "d23": -1.15, "d14": 0.05}, "refractive_indices_for_light_polarised": {"at θ = 1° from z and φ = 180° from x": 2.206, "along b": 2.296, "along a": 2.316}, "miller_ratio_pm_per_V": 0.077}, "structure": {"cell": {"a": 7.784, "b": 5.564, "c": 13.078, "beta": 98.57}, "sites": [["La", "2a", 0.1474, 0, 0.0819], ["La", "2a", 0.2267, 0.5906, 0.4026], ["La", "2a", 0.2792, 0.0963, 0.6148], ["La", "2a", 0.3505, 0.5429, 0.8894], ["Ti", "2a", 0.0318, 0.5845, 0.6193], ["Ti", "2a", 0.0775, 0.0533, 0.8225], ["Ti", "2a", 0.4168, 0.5491, 0.1741], ["Ti", "2a", 0.4726, 0.0858, 0.379], ["O", "2a", 0.0334, 0.3308, 0.5178], ["O", "2a", 0.0297, 0.8959, 0.686], ["O", "2a", 0.0864, 0.7929, 0.9076], ["O", "2a", 0.1033, 0.3861, 0.7266], ["O", "2a", 0.1216, 0.2734, 0.9303], ["O", "2a", 0.1741, 0.6319, 0.1952], ["O", "2a", 0.2233, 0.0508, 0.3924], ["O", "2a", 0.2733, 0.6612, 0.5932], ["O", "2a", 0.3274, 0.0217, 0.8084], ["O", "2a", 0.3834, 0.2782, 0.1028], ["O", "2a", 0.4033, 0.7633, 0.0611], ["O", "2a", 0.4381, 0.4001, 0.3154], ["O", "2a", 0.476, 0.3302, 0.5197], ["O", "2a", 0.4897, 0.8919, 0.2704]], "relaxed_in": "r²SCAN", "starting_structure": "a measured one from the Crystallography Open Database"}, "ground_state": {"method": "r²SCAN", "program": "dft", "energy_above_hull_meV_per_atom": 0, "magnetic_order": "none"}, "run_times": {"this_property": ["r²SCAN DFPT Raman tensors and χ⁽²⁾ with their ground state (44 atoms, 12 k-points, 24-point k-mesh for the density and further k-points of its own for the field's response): 10 min on 16 vCPUs (AMD EPYC)."]}}